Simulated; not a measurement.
{"formula": "LiAg2ZnCl6", "space_group": "P1", "property": "orbital make-up of the electronic states", "method": {"name": "r²SCAN, with Löwdin's projections of the states", "program": "our DFT code", "known_error": "In our tests on 61 crystals, our DFT code and VASP agreed within 0.05 eV on a centre and 1 point on a share nine times in ten, but another choice of orbitals often changes a share by 10 to 60% of itself, and typically moves a centre by 0.1 eV, or by 0.3 for an early metal's d and 0.7 for a metal's p."}, "notes": ["Our DFT code projects the states on free atoms' orbitals, made orthogonal by Löwdin's method, and our own script averages over energy, so counts and shares are approximate.", "A shell's centre is the mean energy of the middle 80% of its filled states, over all its element's atoms, and its marks are the means around their 10% and 90% points. Its count includes its share of the bonds, so a formally empty shell has one too.", "In our tests against measurement (in arXiv:1505.05245 and arXiv:2007.11150), r²SCAN put the d states of Zn and Cd 1.6 to 3.2 eV too high.", "Energies are from the Fermi level, and states are counted down to −12 eV, or −17 for Zn 3d and Cl 3p. A shell may have gaps between its marks, so its centre is a mean and needn't be a level. Weight in a distant band can pull a mark far out, and the centre too.", "Densities of states are of both spins, and are converged to about 5%, except beside narrow peaks and in dips. Those at the Fermi level are averaged over about 0.1 eV, so beside a steep edge they take in its tail.", "The rest of the states lies in shells that aren't named, such as most elements' outer s, or in no orbital, as between the atoms. Most metals' empty p shells aren't projected on, so their neighbours' counts and shares take in part of that weight."], "caution": "The crystal's structure or ground state is in some doubt; see the notes after the results.", "structure": {"cell": {"a": 6.395, "b": 6.536, "c": 6.72, "alpha": 108.8, "beta": 90.84, "gamma": 118.81}, "sites": [["Li", "1a", 0, 0, 0], ["Ag", "1a", 0.2447, 0.54, 0.8345], ["Ag", "1a", 0.7501, 0.536, 0.3249], ["Zn", "1a", 0.4447, 1.001, 0.4885], ["Cl", "1a", 0.1499, 0.0247, 0.6602], ["Cl", "1a", 0.3442, 0.0185, 0.1677], ["Cl", "1a", 0.4914, 0.7055, 0.5647], ["Cl", "1a", 0.6516, 0.682, 0.0614], ["Cl", "1a", 0.8257, 0.3705, 0.5934], ["Cl", "1a", 0.9967, 0.3794, 0.0952]], "relaxed_in": "r²SCAN", "starting_structure": "a calculated one from the Alexandria database"}, "values": {"filled_shells": {"Ag 4d": {"electrons_per_atom": 9.7, "centre_eV": -2.65, "lower_mark_eV": -4.2, "upper_mark_eV": -0.9}, "Zn 3d": {"electrons_per_atom": 10.0, "centre_eV": -6.15, "lower_mark_eV": -6.3, "upper_mark_eV": -4.9}, "Cl 3p": {"electrons_per_atom": 5.6, "centre_eV": -2.63, "lower_mark_eV": -4.7, "upper_mark_eV": -1.0}}, "states_at_the_fermi_level_per_eV_per_atom": 0.31, "mean_states_per_eV_per_atom_in_ranges_from_the_fermi_level": {"−1.5 to 0 eV": 0.73, "−0.3 to 0 eV": 0.39, "0 to 0.3 eV": 0.23, "0 to 1.5 eV": 0.067}, "shares_at_the_fermi_level_percent": {"Cl 3p": 57, "Ag 4d": 40, "the rest": 3}, "states_at_the_fermi_level_per_eV_per_atom_of_its_element": {"Ag 4d": 0.63, "Zn 3d": 0.007, "Cl 3p": 0.3}}, "ground_state": {"method": "r²SCAN", "program": "our DFT code", "energy_above_hull_meV_per_atom": 45, "magnetic_order": "none"}, "notes_on_the_results": {"notes": ["Within 1.5 eV of the Fermi level the density of states, per eV and atom and averaged over about 0.1 eV, is highest (1.75) at −1.20 eV. It stays above half of that from −1.38 to −1.02 eV. Within 1.5 eV of the Fermi level it is lowest (0.000) at the upper end of that range.", "The remaining notes are on the crystal's structure and ground state.", "By the formula's charges, there are holes on its Ag or its anions, which r²SCAN may spread too far. So the real crystal may have moments or a gap, as most other salts with such holes do in our calculations."]}, "run_times": {"this_property": ["Our DFT code, r²SCAN single point with density of states (10 atoms, 294 k-points, 1,716-point k-mesh for the density of states): 2.6 min on 16 vCPUs (Intel Xeon)."]}}